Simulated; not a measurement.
{"formula": "Cu6GeWS8", "space_group": "P6_3mc", "property": "lattice thermal conductivity", "of": {"temperature_K": 300}, "method": {"name": "the phonons' Boltzmann equation with three-phonon, four-phonon and isotope scattering, and wave-like tunnelling between branches, on forces from r²SCAN", "program": "The DFT code, phono3py 4.13 and FourPhonon 1.3, with our own scripts for the force constants", "known_error": "In our test of r²SCAN near 300 K on 44 crystals that are bonded in three dimensions, it lay typically 13% above single crystals' measured values and 50% above polycrystals', and one in ten was off by a factor of 2."}, "notes": ["The conductivity is a mean over directions, for the perfect lattice as it is at 0 K, whether or not that survives to this temperature.", "The force constants were fitted to the forces in 46 randomly displaced supercells, with Born charges found by perturbation theory with r²SCAN.", "The strongest bonds set the cubic forces' share, which says little of a loosely held atom.", "The carriers' medians are weighted by the heat that each mode carries, and that of the free path needn't be the product of the other two. These medians follow whichever modes still carry the heat, so more scattering can raise them.", "Branches are counted from the lowest at each wavevector.", "The phonons' mesh has 147 wavevectors, and a listed mode's share of the heat is that of all its equivalent wavevectors together. The modes nearest Γ also stand for the longer waves that the mesh misses, so their shares, and those of the lowest frequencies, depend on the mesh.", "Tunnelling between branches is in the conductivity, and is left out of the shares of the heat and of the medians.", "An element's sites are numbered in the order in which the structure lists them.", "Wavevectors q are in the reciprocal axes of the conventional cell.", "The values leave out spin–orbit coupling.", "The remaining notes are on the crystal's structure and ground state.", "r²SCAN puts Cu's and Ag's filled d levels too high, so such a compound's gap is typically 0.6 to 1.1 eV too narrow, and can close."], "values": {"conductivity_W_per_m_K": 6.0, "conductivity_by_axis_W_per_m_K": {"a": 6.6, "b": 6.6, "c": 5.0}, "isotopically_pure_conductivity_W_per_m_K": 6.1, "conductivity_in_100_nm_grains_W_per_m_K": 2.4, "conductivity_by_axis_within_one_100_nm_grain_W_per_m_K": {"a": 2.5, "b": 2.5, "c": 2.1}, "frequency_below_which_heat_is_carried_in_100_nm_grains_cm-1": {"50%": 43, "90%": 64}, "percent_of_heat_by_the_lowest_three_branches_in_100_nm_grains": 65, "lattice_thermal_diffusivity_mm2_per_s": 3.0, "isochoric_heat_capacity_MJ_per_m3_K": 1.98, "heat_carriers": {"median_free_path_nm": 160, "median_speed_km_per_s": 2.2, "median_lifetime_ps": 70, "percent_of_heat_capacity_that_carries_half_the_heat": 0.47}, "frequency_below_which_heat_is_carried_cm-1": {"50%": 33, "90%": 52}, "percent_of_heat_by_frequency_cm-1": {"0 to 20": 20, "20 to 30": 18, "30 to 40": 26, "40 to 50": 24, "50 to 60": 8, "60 to 70": 2, "over 70": 3}, "percent_of_heat_by_branch": {"1": 30, "2": 30, "3": 16, "4": 7, "5": 12, "6": 0, "7 to 96": 4}, "modes_that_carry_the_most_heat": [{"branch": 3, "at": "q = (1/7, 0, 0)", "equivalent_wavevectors": 6, "frequency_cm-1": 32, "speed_km_per_s": 4.1, "lifetime_ps": 86, "percent_of_heat": 10.7}, {"branch": 1, "at": "q = (1/7, 0, 0)", "equivalent_wavevectors": 6, "frequency_cm-1": 17, "speed_km_per_s": 2.3, "lifetime_ps": 220, "percent_of_heat": 8.6}, {"branch": 2, "at": "q = (1/7, 0, 0)", "equivalent_wavevectors": 6, "frequency_cm-1": 17, "speed_km_per_s": 2.2, "lifetime_ps": 230, "percent_of_heat": 8.2}, {"branch": 2, "at": "q = (1/7, 0, 1/3)", "equivalent_wavevectors": 12, "frequency_cm-1": 29, "speed_km_per_s": 2.3, "lifetime_ps": 79, "percent_of_heat": 7.0}, {"branch": 5, "at": "q = (1/7, 0, 1/3)", "equivalent_wavevectors": 12, "frequency_cm-1": 49, "speed_km_per_s": 3.3, "lifetime_ps": 38, "percent_of_heat": 6.8}, {"branch": 1, "at": "q = (1/7, 0, 1/3)", "equivalent_wavevectors": 12, "frequency_cm-1": 26, "speed_km_per_s": 2.0, "lifetime_ps": 83, "percent_of_heat": 5.5}, {"branch": 1, "at": "q = (1/7, 1/7, 1/3)", "equivalent_wavevectors": 12, "frequency_cm-1": 35, "speed_km_per_s": 2.0, "lifetime_ps": 70, "percent_of_heat": 3.5}, {"branch": 1, "at": "q = (1/7, 1/7, 0)", "equivalent_wavevectors": 6, "frequency_cm-1": 29, "speed_km_per_s": 2.2, "lifetime_ps": 100, "percent_of_heat": 3.1}], "heat_capacity_weighted_anharmonic_linewidth_percent_of_frequency": 2.4, "cubic_forces_at_classical_thermal_displacements_percent_of_harmonic": 20, "four_phonon_percent_of_heat_carrying_phonons_scattering": 11, "tunnelling_percent_of_conductivity": 2}, "structure": {"cell": {"a": 7.516, "c": 12.354}, "sites": [["Cu", "6c", 0.1615, 0.8385, 0], ["Cu", "6c", 0.4968, 0.5032, 0.2487], ["Ge", "2a", 0, 0, 0.2471], ["W", "2b", "1/3", "2/3", 0.8762], ["S", "2a", 0, 0, 0.429], ["S", "2b", "1/3", "2/3", 0.6938], ["S", "6c", 0.164, 0.836, 0.1851], ["S", "6c", 0.4969, 0.5031, 0.9363]], "relaxed_in": "r²SCAN", "starting_structure": "a measured one from the Crystallography Open Database"}, "ground_state": {"method": "r²SCAN", "program": "dft", "energy_above_hull_meV_per_atom": 0, "magnetic_order": "none"}, "notes_on_the_results": {"notes": ["The conductivity would be 12% higher without four-phonon scattering, and unchanged in the relaxation-time approximation.", "Our own correction for the longest sound waves, which phono3py's mesh samples poorly, gives 21% of the conductivity.", "The grains' walls are taken to scatter every phonon. The conductivity in grains includes 0.13 W/(m K) of tunnelling, which was calculated again with the walls' scattering added to the modes' widths. The values by axis within one grain include tunnelling.", "By the fitted force constants, the lowest optical mode at Γ is 40 cm⁻¹, moving the atoms mostly perpendicular to c, with 47% of its kinetic energy on Cu (32% on Cu2 and 14% on Cu1), 25% on S and 24% on W; and the lowest mode of the waves that double the cell, at A, is 28 cm⁻¹, moving the atoms mostly perpendicular to c, with 44% of its kinetic energy on Cu (24% on Cu2 and 20% on Cu1), 27% on S (10% on S4) and 22% on W. Under 40 cm⁻¹ the fit can be off by tens of cm⁻¹, and can hide a weak instability. A mode can be low because its atoms are heavy, so these shares needn't show which atom is held most loosely.", "A separate calculation of its harmonic spectrum, by frozen waves, found no imaginary mode at its own wavevectors."]}, "run_times": {"this_property": ["Drawing of randomly displaced supercells: 2 s on 4 vCPUs (AMD EPYC).", "r²SCAN single point, 50 runs: from 21 s (128 atoms, 3 k-points) to 98 s (160 atoms, 2×2×2 k-mesh) on 16 vCPUs (AMD EPYC), summing to 39 min.", "r²SCAN DFPT permittivity and Born charges with their ground state (32 atoms, 48 k-points, further k-points of its own for the field's response): 2.1 min on 16 vCPUs (AMD EPYC).", "phono3py and FourPhonon, phonon Boltzmann transport with three-phonon scattering and randomly sampled four-phonon processes, after a fit of force constants to given forces (32 atoms, 147 three-phonon q-points): 3.9 min on 16 vCPUs (AMD EPYC).", "Together these used 12 vCPU-hours."]}}